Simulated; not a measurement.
{"material": "amorphous SiO₂/largely crystalline HfO₂ with an oxide layer of 75% Y and 25% W", "family": "dipole layers between amorphous silica and largely crystalline hafnia", "design": {"dopant": "Y", "codopant": "W", "share": 25}, "added_cations_1e14_per_cm2": {"W": 1.81, "Y": 5.44}, "method": "Learned potentials made this structure. NEP89 quenched the two films, and PET-MAD relaxed them, and then, with every mass set to 25 u, melted the middle of the stack at 5000 K, held it at 3200 K for 4.5 ps, cooled it to 1400 K in 9 ps and then to 100 K, and relaxed it. r²SCAN at 500 eV (PAW, Γ point, dipole correction) then relaxed it for up to 12 steps, towards 0.12 eV/Å. Atoms tagged 0 stayed where the potentials put them, and those tagged 2 moved as one body. The undoped stacks' and crystalline oxides' values were calculated beforehand in the DFT code, with the same PAW files. A threshold shift is the vacuum step of a blank, which is the same stack with a layer of HfO₂, less this stack's.", "check_against_measurements": "This method missed its check: for six elements, differences between mean shifts were 0.32 V off, where 0.25 was allowed and predicting no change gives 0.44. That supports a large change's direction, and not its size. The other quantities are unchecked. No measured shift was compared for W. Measured with Y alone, in other stacks: −0.14 V for 0.1 nm of its oxide, and −0.22 V for 0.7 nm (Zheng et al., IEEE Transactions on Electron Devices, 2022).", "limits": "There is no silicon channel, gate metal or fixed charge, and the layer was put at the interface by hand. The potentials have no explicit long-range electrostatics. PET-MAD's energies favour large dipoles more than r²SCAN's do, so it probably exaggerates differences between layers. The slab's free faces can set its gap. The melt's height is fixed by an assumed volume for each oxide, which the added thickness mostly repeats.", "note": "This is one small glass. Its step scatters from glass to glass by 0.6 to 1.2 V, depending on the layer, so only the mean of many is a prediction. A state's shares are as the DFT code divides it among the atoms, and another division would give other shares.", "zero_of_the_shifts": "The blank only adds HfO₂ to HfO₂, which should shift nothing, yet its vacuum step lies 0.26 ± 0.05 V from that of the stack with no layer, for an unknown cause. So the zero of these shifts is unsure by about that much, and those from the blank were mostly more negative than the measured ones.", "threshold_shift_of_all_cells_V": {"mean": -0.401, "standard_error": 0.072, "cells": 128, "mean_from_the_stack_with_no_layer": -0.137}, "r2SCAN": {"vacuum_step_hafnia_less_silica_eV": -0.795, "slab_gap_eV": 4.246, "highest_filled_state_shares": {"Si": 0.0, "O": 0.95, "Hf": 0.04, "W": 0.0, "Y": 0.0}, "lowest_empty_state_shares": {"Si": 0.0, "O": 0.4, "Hf": 0.03, "W": 0.52, "Y": 0.05}, "threshold_shift_V": -0.749, "largest_force_left_eV_per_angstrom": 0.085, "dopants": {"W": {"effective_coordination_number": 4.21, "oxygen_bond_angstrom": 1.806, "share_of_its_oxygens_on_Si": 0.0, "share_of_its_oxygens_on_Hf": 0.33}, "Y": {"effective_coordination_number": 5.01, "oxygen_bond_angstrom": 2.241, "share_of_its_oxygens_on_Si": 0.23, "share_of_its_oxygens_on_Hf": 0.5}}, "Si_O_Si_bridges": 46, "oxygens_on_one_Si": 4, "O_O_bonds": 0}, "structure_from_the_learned_potentials": {"cell_angstrom": [10.5, 10.5, 30.0], "elements": "Si O Si Si Si O O O O Si O O Si O O O O O Si O O Si O O Si Si O Si O Si O O O O Si O O Si O Si O O O Si Si O Si Si Si O Si O O O Si O O O O O O O O Si O O O O O Si O O Hf O Hf O O O O O O Hf O O O Hf Hf O Hf O O Hf Hf Hf O O Hf O Hf O O Hf Hf Hf O Hf O O O Hf O O Hf Hf Hf O O O O O O Hf O O Hf O O O O O O O O O O Hf O O Hf Hf O O O O O W Y Y O O O O O Y Y O Y Y O O O O W O O O O", "tags": "00001001110001000001110011011001110110111000011011000011100110111100100022121212221221212222211121112112212222112212212112211122222111111211111111111111111111111111111", "positions_angstrom": [[8.664, 9.329, 6.43], [10.185, 8.838, 6.369], [7.684, 6.596, 6.283], [7.259, 2.282, 8.709], [8.925, 8.596, 11.299], [2.057, 10.131, 6.351], [5.978, 1.662, 7.916], [2.573, 5.764, 11.652], [4.494, 7.524, 12.149], [2.809, 2.387, 9.24], [9.453, 3.037, 5.436], [3.985, 9.291, 7.827], [4.941, 5.082, 6.456], [10.306, 0.113, 9.454], [10.035, 4.465, 7.686], [1.264, 8.725, 8.415], [8.048, 9.364, 7.95], [1.68, 3.224, 8.483], [7.469, 8.053, 8.75], [3.762, 10.071, 12.608], [3.542, 7.36, 9.717], [2.143, 9.948, 12.576], [6.226, 5.941, 5.94], [8.746, 0.332, 5.82], [5.242, 4.386, 9.396], [3.89, 6.48, 11.055], [8.416, 2.32, 7.594], [9.27, 0.844, 10.484], [4.16, 3.197, 9.514], [5.539, 1.998, 6.37], [4.389, 0.881, 6.099], [0.049, 5.835, 12.636], [10.304, 8.187, 10.57], [7.881, 1.41, 9.909], [3.386, 0.126, 7.141], [2.25, 1.946, 10.67], [0.592, 4.869, 10.18], [2.026, 5.938, 6.304], [8.877, 10.196, 11.551], [4.904, 9.113, 12.003], [6.726, 3.704, 9.325], [6.88, 1.986, 5.447], [7.811, 8.13, 5.682], [4.512, 8.522, 9.128], [0.859, 4.606, 8.6], [10.097, 2.028, 11.217], [1.114, 2.129, 11.759], [1.22, 8.806, 6.794], [1.092, 5.085, 11.73], [5.026, 5.372, 10.666], [9.922, 4.499, 6.057], [8.8, 5.603, 5.661], [1.813, 5.718, 7.905], [5.887, 7.891, 8.609], [7.427, 8.746, 13.82], [1.298, 3.573, 12.485], [6.272, 9.364, 12.841], [4.932, 5.23, 8.06], [3.539, 5.602, 5.838], [1.81, 9.702, 10.964], [1.448, 0.987, 12.891], [0.9, 5.006, 5.54], [4.961, 9.455, 10.405], [0.738, 9.303, 9.823], [7.77, 8.068, 10.315], [8.567, 8.011, 12.759], [4.967, 3.49, 6.146], [1.839, 7.519, 6.051], [1.609, 8.844, 13.569], [8.409, 1.913, 6.023], [7.998, 6.759, 7.898], [3.024, 1.074, 8.384], [6.17, 5.238, 23.038], [7.282, 3.488, 22.747], [4.593, 10.469, 20.383], [10.003, 10.485, 22.55], [0.526, 6.98, 18.896], [7.613, 1.739, 24.561], [10.3, 7.272, 15.478], [4.804, 1.735, 24.513], [10.002, 3.481, 22.545], [3.506, 10.485, 24.136], [2.252, 1.591, 17.043], [2.034, 10.484, 22.744], [7.284, 10.49, 22.748], [1.886, 8.719, 19.015], [0.918, 1.735, 23.026], [5.85, 5.25, 20.75], [0.92, 8.735, 23.029], [2.362, 8.736, 24.559], [2.361, 1.738, 24.552], [8.758, 3.485, 24.134], [0.92, 5.234, 23.028], [9.782, 3.301, 20.493], [7.547, 8.113, 17.284], [8.643, 8.807, 20.783], [6.171, 8.739, 23.036], [8.159, 6.664, 19.576], [9.823, 7.124, 20.501], [0.361, 5.242, 20.88], [4.754, 10.488, 22.553], [4.458, 7.028, 20.417], [1.803, 5.322, 19.314], [8.757, 10.487, 24.136], [7.615, 5.236, 24.563], [1.836, 1.816, 18.997], [10.056, 1.736, 24.506], [4.804, 5.236, 24.512], [2.032, 6.985, 22.745], [6.168, 1.738, 23.037], [5.825, 1.803, 20.876], [1.362, 8.955, 17.036], [3.507, 6.984, 24.137], [3.504, 3.485, 24.136], [9.817, 10.449, 20.375], [10.001, 6.984, 22.546], [4.804, 8.735, 24.509], [5.872, 8.652, 20.923], [2.361, 5.235, 24.558], [4.144, 8.95, 16.246], [8.731, 10.055, 18.591], [8.76, 6.985, 24.137], [7.614, 8.741, 24.563], [0.61, 3.486, 18.961], [4.556, 3.528, 20.401], [8.142, 3.864, 19.573], [4.753, 6.986, 22.553], [10.056, 5.233, 24.502], [4.753, 3.485, 22.554], [2.033, 3.487, 22.741], [10.056, 8.73, 24.505], [6.963, 7.366, 14.544], [3.392, 1.806, 20.244], [5.638, 3.523, 18.698], [0.675, 1.751, 20.916], [7.255, 8.648, 19.24], [3.009, 6.94, 18.901], [7.282, 6.989, 22.753], [6.94, 5.255, 18.759], [4.215, 4.441, 16.771], [3.229, 5.182, 20.736], [0.816, 0.089, 19.028], [8.674, 1.577, 20.434], [0.694, 8.718, 20.825], [5.698, 7.088, 18.797], [8.946, 3.657, 16.211], [1.952, 2.332, 14.925], [9.087, 6.264, 14.109], [6.036, 10.317, 19.022], [8.72, 5.027, 17.303], [0.166, 3.311, 15.865], [8.127, 2.24, 16.902], [5.093, 1.159, 16.747], [7.116, 1.74, 18.889], [1.998, 7.746, 15.418], [8.312, 4.211, 14.643], [5.683, 7.354, 16.39], [9.374, 9.015, 16.572], [3.625, 3.48, 15.23], [3.373, 8.815, 20.555], [2.983, 0.436, 14.997], [3.061, 3.97, 18.408], [3.668, 0.192, 16.648], [3.579, 6.192, 16.146], [3.342, 10.307, 18.553], [8.235, 9.684, 14.813], [6.079, 5.234, 16.846]]}, "structure_after_r2SCAN": {"cell_angstrom": [10.5, 10.5, 30.0], "elements": "Si O Si Si Si O O O O Si O O Si O O O O O Si O O Si O O Si Si O Si O Si O O O O Si O O Si O Si O O O Si Si O Si Si Si O Si O O O Si O O O O O O O O Si O O O O O Si O O Hf O Hf O O O O O O Hf O O O Hf Hf O Hf O O Hf Hf Hf O O Hf O Hf O O Hf Hf Hf O Hf O O O Hf O O Hf Hf Hf O O O O O O Hf O O Hf O O O O O O O O O O Hf O O Hf Hf O O O O O W Y Y O O O O O Y Y O Y Y O O O O W O O O O", "tags": "00001001110001000001110011011001110110111000011011000011100110111100100022121212221221212222211121112112212222112212212112211122222111111211111111111111111111111111111", "positions_angstrom": [[8.664, 9.329, 6.43], [10.185, 8.838, 6.369], [7.684, 6.596, 6.283], [7.259, 2.282, 8.709], [8.909, 8.608, 11.311], [2.057, 10.131, 6.351], [5.978, 1.662, 7.916], [2.536, 5.769, 11.64], [4.464, 7.53, 12.132], [2.812, 2.387, 9.239], [9.453, 3.037, 5.436], [3.985, 9.291, 7.827], [4.941, 5.082, 6.456], [10.285, 0.095, 9.435], [10.035, 4.465, 7.686], [1.264, 8.725, 8.415], [8.048, 9.364, 7.95], [1.68, 3.224, 8.483], [7.469, 8.053, 8.75], [3.693, 10.054, 12.621], [3.539, 7.353, 9.703], [2.073, 9.926, 12.569], [6.226, 5.941, 5.94], [8.746, 0.332, 5.82], [5.241, 4.386, 9.397], [3.86, 6.477, 11.049], [8.416, 2.32, 7.594], [9.261, 0.84, 10.464], [4.167, 3.191, 9.489], [5.539, 1.998, 6.37], [4.389, 0.881, 6.099], [-0.012, 5.795, 12.637], [10.278, 8.178, 10.57], [7.864, 1.39, 9.898], [3.386, 0.126, 7.141], [2.266, 1.944, 10.671], [0.57, 4.877, 10.168], [2.026, 5.938, 6.304], [8.889, 10.209, 11.557], [4.846, 9.128, 11.991], [6.731, 3.708, 9.32], [6.88, 1.986, 5.447], [7.811, 8.13, 5.682], [4.512, 8.522, 9.128], [0.859, 4.606, 8.6], [10.086, 2.053, 11.144], [1.093, 2.125, 11.718], [1.22, 8.806, 6.794], [1.056, 5.082, 11.726], [5.0, 5.366, 10.666], [9.922, 4.499, 6.057], [8.8, 5.603, 5.661], [1.813, 5.718, 7.905], [5.887, 7.891, 8.609], [7.324, 8.713, 13.794], [1.265, 3.564, 12.453], [6.222, 9.394, 12.8], [4.932, 5.23, 8.06], [3.539, 5.602, 5.838], [1.798, 9.689, 10.943], [1.346, 0.956, 12.835], [0.9, 5.006, 5.54], [4.917, 9.474, 10.396], [0.716, 9.289, 9.82], [7.758, 8.088, 10.313], [8.51, 8.02, 12.754], [4.967, 3.49, 6.146], [1.839, 7.519, 6.051], [1.5, 8.801, 13.51], [8.409, 1.913, 6.023], [7.998, 6.759, 7.898], [3.024, 1.074, 8.384], [5.591, 5.16, 22.93], [6.702, 3.41, 22.64], [4.076, 10.397, 20.29], [9.424, 10.407, 22.442], [-0.016, 6.953, 18.775], [7.033, 1.661, 24.454], [10.004, 7.12, 15.416], [4.224, 1.657, 24.406], [9.423, 3.403, 22.438], [2.926, 10.407, 24.029], [1.835, 1.465, 16.966], [1.454, 10.406, 22.637], [6.704, 10.412, 22.64], [1.395, 8.65, 18.954], [0.339, 1.657, 22.919], [5.298, 5.168, 20.64], [0.341, 8.657, 22.922], [1.782, 8.658, 24.452], [1.782, 1.66, 24.445], [8.179, 3.407, 24.027], [0.341, 5.156, 22.92], [9.243, 3.212, 20.381], [7.153, 7.943, 17.234], [8.112, 8.74, 20.678], [5.592, 8.661, 22.928], [7.611, 6.57, 19.574], [9.301, 7.056, 20.403], [-0.185, 5.166, 20.755], [4.175, 10.41, 22.446], [3.942, 6.943, 20.3], [1.276, 5.246, 19.208], [8.178, 10.409, 24.029], [7.035, 5.158, 24.456], [1.307, 1.729, 18.889], [9.476, 1.658, 24.398], [4.225, 5.159, 24.405], [1.453, 6.907, 22.638], [5.588, 1.66, 22.929], [5.271, 1.744, 20.746], [0.991, 8.869, 16.945], [2.927, 6.906, 24.03], [2.924, 3.407, 24.029], [9.28, 10.379, 20.256], [9.422, 6.906, 22.438], [4.225, 8.657, 24.402], [5.33, 8.554, 20.819], [1.782, 5.157, 24.451], [3.804, 8.885, 16.212], [8.207, 9.976, 18.489], [8.181, 6.908, 24.03], [7.035, 8.664, 24.456], [0.078, 3.386, 18.851], [4.01, 3.455, 20.289], [7.597, 3.756, 19.464], [4.174, 6.908, 22.445], [9.477, 5.155, 24.395], [4.174, 3.407, 22.446], [1.454, 3.409, 22.634], [9.477, 8.652, 24.398], [6.793, 7.323, 14.438], [2.836, 1.736, 20.153], [5.092, 3.489, 18.561], [0.122, 1.66, 20.798], [6.739, 8.565, 19.148], [2.483, 6.855, 18.807], [6.703, 6.911, 22.645], [6.462, 5.188, 18.678], [3.835, 4.376, 16.763], [2.668, 5.096, 20.643], [0.285, -0.0, 18.887], [8.13, 1.493, 20.305], [0.161, 8.657, 20.731], [5.18, 7.005, 18.667], [8.608, 3.629, 16.189], [1.622, 2.281, 14.901], [8.864, 6.142, 13.995], [5.536, 10.225, 18.958], [8.369, 4.992, 17.282], [-0.16, 3.294, 15.838], [7.746, 2.218, 16.837], [4.728, 1.092, 16.807], [6.593, 1.655, 18.73], [1.675, 7.637, 15.361], [7.995, 4.175, 14.605], [5.352, 7.25, 16.222], [9.059, 8.817, 16.615], [3.302, 3.384, 15.238], [2.846, 8.731, 20.472], [2.74, 0.421, 14.94], [2.544, 3.897, 18.32], [3.312, 0.112, 16.616], [3.231, 6.127, 16.066], [2.86, 10.228, 18.494], [8.085, 9.626, 14.84], [5.72, 5.154, 16.735]]}, "run_times": ["melt and quench of 2 cells with the learned potential PET-MAD, 64 runs (167 atoms): 2,083 to 6,681 s each on 4 vCPUs (AMD EPYC, Intel Xeon).", "r²SCAN relaxation, 128 runs (167 atoms): 107 to 625 s each on 16 vCPUs (AMD EPYC, Intel Xeon).", "HSE06 single point, 4 runs (167 atoms): 434 to 575 s each on 16 vCPUs (AMD EPYC)."]}